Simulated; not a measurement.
{"formula": "Zr2B", "space_group": "R3m", "property": "optical response and colour of a metal", "method": {"name": "r²SCAN", "program": "dft", "known_error": "In our tests on 21 metals, its reflectance near 633 nm missed the measured one by 4 percentage points in the median, but by 19 to 28 in copper, TiN and AuAl₂, and in an earlier test by 38 in VN."}, "notes": ["The spectrum is that of independent particles, without local fields or spin–orbit coupling. The free electrons' damping isn't calculated, but taken as 0.1 eV. The transitions between bands are smeared by 0.1 eV, and their lifetimes, which would smooth peaks and dips, are left out.", "A reflectance is a flat surface's at normal incidence, and the colour is that of its mirror reflection in daylight. They and ε are means over polarisations. The film is free-standing and has that mean ε, and the sunlight is AM1.5G. The sphere is far smaller than the wavelength, and a value for a range is a mean over photon energy.", "The lowest plasmon is taken as the first energy at which ε₁ rises through zero with an ε₂ under 2, or under 5 if that zero is sharp. The strongest peak of energy loss can lie far higher. Over 8 eV ε₁ often grazes zero, so the plasmon can be many eV wide, and another zero could have counted. Its energy hasn't been tested against measurement."], "caution": "The crystal's structure or ground state is in some doubt; see the notes after the results.", "structure": {"cell": {"a": 3.209, "c": 34.51}, "sites": [["Zr", "3a", 0, 0, 0], ["Zr", "3a", 0, 0, 0.0997], ["Zr", "3a", 0, 0, 0.2532], ["Zr", "3a", 0, 0, 0.5132], ["B", "3a", 0, 0, 0.3833], ["B", "3a", 0, 0, 0.7165]], "relaxed_in": "r²SCAN", "starting_structure": "a calculated one from the Alexandria database"}, "values": {"unscreened_plasma_energy_of_free_electrons_eV": 3.28, "least_unscreened_plasma_energy_over_polarisations_eV": 1.82, "polarisation_of_plasmon_and_onset": "across c", "lowest_plasmon_eV": 17.82, "interband_onset_eV": null, "reflectance_percent": {"450 nm": 51, "550 nm": 51, "633 nm": 59, "650 nm": 60}, "permittivity_at_633_nm": {"ε1": -4.3, "ε2": 21}, "interband_ε2": {"0.5 eV": 70, "0.75 eV": 51, "1 eV": 49, "1.25 eV": 34, "1.5 eV": 27, "2 eV": 19, "3 eV": 13, "5 eV": 8.8}, "plasmonic_quality_−ε1/ε2_at_633_nm": 0.21, "colour_CIELAB": {"L*": 78, "a*": 5, "b*": 2, "C*": 5}, "sunlight_absorbed_by_an_opaque_piece_percent": 41, "daylight_through_a_10_nm_film_percent": 26, "width_of_hyperbolic_range_eV": 0.0, "absorption_of_a_small_sphere_in_water_um2_per_um3": {"400 to 700 nm": 16, "700 to 1350 nm": 4.7}, "mean_interband_ε2_from_800_to_2500_nm": 44}, "ground_state": {"method": "r²SCAN", "program": "dft", "energy_above_hull_meV_per_atom": 47, "magnetic_order": "none"}, "notes_on_the_results": {"notes": ["The free electrons' plasma energy is 3.28 eV (3.8 across c and 1.8 along c). The plasmon is given for light polarised across c, where the crystal conducts best. That polarisation's ε₁ first rises through zero at 0.86 eV, but with an ε₂ of 41 that is too damped to count as a plasmon. The lowest zero that is sharp, or has little loss, is the plasmon at 17.82 eV.", "For light polarised across c, the ε₂ of the transitions between bands is already over 1 at 0.3 eV, the lowest energy that is looked at, so no onset is given. A clear window, in which it stays under 1 just above the plasmon, is looked for only where the plasmon lies under 5 eV.", "At 633 nm, depending on the polarisation, it reflects 57% across c and 63% along c, a contrast of 6 points.", "The absorption of a small sphere of it in water has no strong, clear peak between 0.5 and 5 eV, but rises to 55 μm² per μm³ by 5 eV. The sphere's plasmon needs ε₁ near −3.5 and a small ε₂.", "From 4.60 eV to 5.47 eV, ε₁ is negative for one polarisation and positive for another, and that is the widest of several such stretches. But to count as hyperbolic it has to be larger in size than ε₂ in both, and no such range is 0.05 eV wide. Within that stretch it comes nearest at 4.76 eV, where ε is −2.0 + 8.4i across c and 1.2 + 8.3i along c.", "The remaining notes are on the crystal's structure and ground state.", "Another structure of this formula, one from Alexandria in space group R-3m, lies 15 meV per atom below the crystal."]}, "run_times": {"this_property": ["r²SCAN single point with independent-particle optics (6 atoms, 675 k-points, 51 empty bands): 5.0 min on 4 vCPUs (AMD EPYC)."]}}